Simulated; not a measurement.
{"formula": "SbTeSe", "space_group": "C2/m", "property": "effective masses", "method": {"name": "HSE06 with spin–orbit coupling and without phonons, as the bare bands' conductivity masses, averaged over each edge's carriers at 300 K", "program": "dft"}, "notes": ["Coordinates of k are in the reciprocal axes of the conventional cell."], "caution": "Some of these results are doubtful; see the notes after them.", "structure": {"cell": {"a": 14.282, "b": 4.186, "c": 6.737, "beta": 114.72}, "sites": [["Sb", "4i", 0.2295, 0, 0.2387], ["Te", "4i", 0.4181, 0, 0.0624], ["Se", "4i", 0.1349, 0, 0.4889]], "relaxed_in": "r²SCAN+rVV10", "starting_structure": "a calculated one from the Alexandria database"}, "values": {"electron_mass_mₑ": 0.2, "electron_mass_in_the_lightest_direction_mₑ": 0.082, "electron_mass_in_the_heaviest_direction_mₑ": 0.96, "electron_density_of_states_mass_mₑ": 0.35, "effective_density_of_conduction_states_at_300_K_per_cm3": 5.3e+18, "hole_mass_mₑ": 0.28, "hole_mass_in_the_lightest_direction_mₑ": 0.17, "hole_mass_in_the_heaviest_direction_mₑ": 0.43, "hole_density_of_states_mass_mₑ": 0.47, "effective_density_of_valence_states_at_300_K_per_cm3": 8.1e+18}, "ground_state": {"method": "r²SCAN+rVV10", "program": "dft", "energy_above_hull_meV_per_atom": 48, "magnetic_order": "none"}, "notes_on_the_results": {"notes": ["Electrons at 300 K, from the DFT code's levels in HSE06, with spin–orbit coupling. The sums are on a k-mesh of 108,864 points, which is filled where there are carriers. HSE06's levels were found at 821 distinct points, and give a gap of 0.20 eV. The electrons lie in one valley at the zone-boundary point k = (1, 0, −0.5). Another minimum is 0.23 eV further from the gap, in two valleys near k = (1, 0.41, −0.5).", "Over all their valleys, the conductivity mass is 0.082 mₑ at 30° from a, 0.59 along b and 0.96 at 30° from the normal to the ab plane, with a harmonic mean of 0.20. Within the layers the mass runs from 0.59 mₑ along b to 0.89 at 30° from the normal to the bc plane, with a harmonic mean of 0.71. The density-of-states mass is 0.35 mₑ, and so the complexity factor is 2.3, which is that mass over the conductivity mass's harmonic mean in all three directions, both unrounded, to the power 3/2. Among the calculated states within 0.1 eV of the edge, the next band lies at least 1.49 eV higher at the same wavevector.", "By our limits, HSE06 was made self-consistent on a thinned k-mesh here. In our tests such a mesh left light masses up to 7% off where the direct gap was under 0.8 eV.", "The least direct gap is only 0.57 eV. Light masses often go nearly as that gap, and then share HSE06's error in it. Their mean at 300 K can be well above the mass at the edge itself.", "These values aren't quite converged: between two k-meshes the masses differ by up to 6%, and the complexity factors by up to 0%.", "Holes at 300 K, from the DFT code's levels in HSE06, with spin–orbit coupling. The sums are on a k-mesh of 23,760 points, which is filled where there are carriers. HSE06's levels were found at 1,020 distinct points, and give a gap of 0.20 eV. The holes lie in two valleys near k = (0.03, 0, 0.27). Another maximum is 0.14 eV further from the gap, in two valleys that take in k = (0, 0.15, 0) and the points equivalent to it.", "Over all their valleys, the conductivity mass is 0.17 mₑ normal to the bc plane, 0.40 along c and 0.43 along b, with a harmonic mean of 0.28. Within the layers the mass runs from 0.20 mₑ at 30° from the normal to the bc plane to 0.43 along b, with a harmonic mean of 0.27. The density-of-states mass is 0.47 mₑ, and so the complexity factor is 2.2, which is that mass over the conductivity mass's harmonic mean in all three directions, both unrounded, to the power 3/2. Among the calculated states within 0.1 eV of the edge and the valleys within 0.2 eV, the next band lies at least 0.40 eV lower at the same wavevector.", "HSE06 can misplace one valley against another by 0.1 eV. The assured values, the least that are left with any one moved that far, though none beyond 0.2 eV is moved towards the edge, are 0.47 mₑ for the density-of-states mass and 2.1 for the complexity factor. With such a move either way, of the farther valleys too, or with none, the conductivity mass is estimated at 0.17 to 0.20 mₑ in whichever direction is then lightest, and 0.43 to 0.45 in the heaviest.", "The remaining notes are on the crystal's structure and ground state.", "The ground state's bands, in r²SCAN+rVV10, touch or overlap only slightly, and that functional can close a real gap."], "on_the_method": {"known_error": "We have no test on so narrow a gap, and in our tests on 15 crystals without moments and with gaps over 1 eV, HSE06's electron masses were typically 10% from the measured ones, while holes' are less sure."}}, "run_times": {"this_property": ["HSE06 single point with band energies, 3 runs (6 atoms, 108 k-points): from 22 s (bands at 10 k-points) to 48 s (bands at 11 k-points) on 16 vCPUs, summing to 1.7 min.", "r²SCAN single point with band energies, 2 runs (6 atoms, 36 k-points, bands at 136 k-points): 16 to 17 s each on 4 vCPUs (AMD EPYC).", "HSE06+SOC single point with band energies, 126 runs (6 atoms, 45 k-points): from 85 s (bands at 2 k-points) to 5.9 min (bands at 17 k-points) on 16 vCPUs, summing to 5.3 h.", "Together these used 86 vCPU-hours."]}}